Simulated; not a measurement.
{"formula": "SrRu2O8", "space_group": "C2/c", "property": "Bader charges", "method": {"name": "r²SCAN, with Bader's analysis of the density", "program": "our DFT code", "known_error": "In our tests on over 100 crystals, our DFT code's and VASP's mean charges of an element differed by 0.01 e in the median, and by about 0.3 e at most, in perchlorates, where our DFT code's match a calculation with all the electrons."}, "notes": ["Sites are numbered by element in the order of the structure's list, and are given only where an element's atoms differ by 0.05 e or more.", "A Bader charge is not an oxidation state: in a salt it's usually smaller, and in an alloy it also counts how the atoms share the space.", "Our own script averages the atoms' charges, and gives any maximum of the density on a bond between two like atoms of a non-metal or metalloid to those atoms.", "Electrons between the atoms, as in an electride, count as an atom's unless the density has a maximum there.", "The remaining notes are on the crystal's structure and ground state.", "Without a U, r²SCAN can turn an insulating oxide or halide with moments into a metal.", "r²SCAN can give a metal moments that are too large, or that the real one lacks, and can choose the wrong order."], "caution": "The crystal's structure or ground state is in some doubt; see the notes after the results.", "structure": {"cell": {"a": 12.628, "b": 5.443, "c": 10.252, "beta": 108.81}, "sites": [["Sr", "4e", 0, 0.0414, 0.25], ["Ru", "8f", 0.1596, 0.4859, 0.5627], ["O", "8f", 0.0821, 0.4746, 0.3899], ["O", "8f", 0.1221, 0.2439, 0.6459], ["O", "8f", 0.1257, 0.2484, 0.1305], ["O", "8f", 0.1996, 0.0138, 0.4203]], "relaxed_in": "r²SCAN", "starting_structure": "a calculated one from the Alexandria database"}, "values": {"mean_charges_e": {"Sr": 1.74, "Ru": 2.3, "O": -0.79}, "charges_of_unlike_sites_e": {"O1": -0.78, "O2": -0.77, "O3": -0.78, "O4": -0.83}, "mean_basin_volumes_Å3": {"Sr": 17.8, "Ru": 11.2, "O": 15.8}}, "ground_state": {"method": "r²SCAN", "program": "our DFT code", "energy_above_hull_meV_per_atom": 95, "magnetic_order": "ferromagnetic"}, "notes_on_the_results": {"notes": ["The remaining notes are on the crystal's structure and ground state.", "The ground state leaves out spin–orbit coupling, which is strong on Ru, and can change or remove the moments, and with them the order and any gap."]}, "run_times": {"this_property": ["Our DFT code, r²SCAN single point with Bader charges (22 atoms, 288 k-points, spin-polarised): 47 s on 16 vCPUs (AMD EPYC)."]}}